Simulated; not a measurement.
{"formula": "C16H12Ag2N8", "space_group": "P-1", "property": "vacancy", "of": {"defect": "Ag vacancy", "charge": 0}, "method": {"name": "r²SCAN+rVV10 supercell, relaxed in a fixed cell", "program": "dft", "known_error": "In 25 pure metals the vacancy's energy was 0.3 eV from the measured one on average and up to 1.1 eV off, and five vacancies other than O's in compounds with a gap were 0.2 to 1.1 eV too low; no alloy or metallic compound was checked, and of magnetic compounds only two oxides, whose O vacancies were 0.3 and 0.9 eV too high."}, "notes": ["It is in a supercell of 114 atoms that repeats every 10.7 Å.", "Only the neutral defect was calculated, though in a crystal with a gap a charged one may cost less.", "The remaining notes are on the crystal's structure and ground state.", "The gap in r²SCAN+rVV10 is typically 20 to 30% too narrow, by our tests."], "caution": "Some of these results are doubtful; see the notes after them.", "structure": {"cell": {"a": 7.077, "b": 8.074, "c": 8.192, "alpha": 88.59, "beta": 71.57, "gamma": 72.58}, "sites": [["Ag", "2i", 0.0347, 0.3822, 0.2099], ["C", "2i", 0.1969, 0.8168, 0.4811], ["C", "2i", 0.2298, 0.9724, 0.0146], ["C", "2i", 0.2762, 0.6655, 0.0066], ["C", "2i", 0.3437, 0.805, 0.9361], ["C", "2i", 0.3556, 0.6498, 0.4893], ["C", "2i", 0.3613, 0.2597, 0.7294], ["C", "2i", 0.434, 0.3876, 0.6122], ["C", "2i", 0.4814, 0.2183, 0.2117], ["N", "2i", 0.1338, 0.1115, 0.0794], ["N", "2i", 0.2147, 0.5534, 0.0705], ["N", "2i", 0.2934, 0.5376, 0.6007], ["N", "2i", 0.335, 0.2348, 0.3336], ["H", "2i", 0.0402, 0.803, 0.5249], ["H", "2i", 0.1986, 0.92, 0.5646], ["H", "2i", 0.1909, 0.2992, 0.7783], ["H", "2i", 0.2287, 0.8607, 0.351], ["H", "2i", 0.4183, 0.2487, 0.8399], ["H", "2i", 0.4193, 0.1307, 0.661]], "relaxed_in": "r²SCAN+rVV10", "starting_structure": "a measured one from the Crystallography Open Database"}, "values": {"formation_energy_with_its_atom_put_in_its_element_eV": 1.62, "the_same_with_no_atom_moved_eV": 1.74, "element_as": "fcc Ag (space group Fm-3m)", "change_of_net_moment_muB": 1.0}, "ground_state": {"method": "r²SCAN+rVV10", "program": "dft", "energy_above_hull_meV_per_atom": 315, "magnetic_order": "none"}, "notes_on_the_results": {"notes": ["Relaxing moves the nearest atoms: 4 N by between 0.01 Å inwards and 0.19 Å outwards; 2 H by 0.07 to 0.20 Å inwards. The only distance that shortens by 0.4 Å or more, to under 3.6 Å, is Ag–N, from 3.26 to 2.76 Å.", "The crystal's gap in r²SCAN+rVV10 is 2.71 eV, and the vacancy leaves 1.0 holes in the valence band or near it.", "Many real oxides, nitrides and halides trap a hole on one or two anions beside a cation's vacancy, and a functional without exact exchange tends to spread it. So such a vacancy's empty levels may lie much deeper in the gap, and nothing here shows that it is a shallow acceptor.", "A learned potential (PET-OMat) finds the crystal itself ready to distort, which may be its own error, so DFT started from the undistorted crystal. Other minima weren't looked for, and one may be lower.", "The crystal lies above a mixture that has elemental Ag, so Ag's chemical potential in it may be above the element's, which would raise the energy by as much.", "The remaining notes are on the crystal's structure and ground state.", "Its volume ends 8% smaller and its cell's c ends 6% shorter than in the measured structure from which it began. The calculation leaves out thermal and zero-point expansion."]}, "run_times": {"this_property": ["The learned potential PET-OMat, relaxations of a supercell with a vacancy (113 atoms, 1 defect position): 3.3 min on 16 vCPUs (AMD EPYC).", "r²SCAN+rVV10 relaxation in a fixed cell, 3 runs (8 k-points): from 58 s (113 atoms, 8 steps) to 84 s (113 atoms, spin-polarised, 6 steps) on 16 vCPUs (AMD EPYC), summing to 3.5 min.", "r²SCAN+rVV10 single point, 6 runs: from 9 s (38 atoms, 24 k-points) to 1.8 min (113 atoms, 18 k-points, spin-polarised) on 16 vCPUs (AMD EPYC), summing to 4.6 min.", "Together these used 3.0 vCPU-hours.", "Its runs, timed or not, include those on the perfect crystal, but not any shared ones behind its element's energy."]}}